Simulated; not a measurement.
{"formula": "Ca2CeO4", "space_group": "Pbam", "property": "band gap", "method": {"name": "HSE06, without phonons or spin–orbit coupling, but for the values that name the coupling", "program": "dft", "known_error": "In our three tests on gaps that end in an empty f level, HSE06 without spin–orbit coupling lay 0 to 1.1 eV above the measured optical gap."}, "notes": ["Coordinates of k are in the reciprocal axes of the conventional cell."], "structure": {"cell": {"a": 5.81, "b": 9.91, "c": 3.518}, "sites": [["Ca", "4g", 0.0602, 0.3217, 0], ["Ce", "2b", 0, 0, 0.5], ["O", "4g", 0.2414, 0.0391, 0], ["O", "4h", 0.1549, 0.7969, 0.5]], "relaxed_in": "r²SCAN", "starting_structure": "a calculated one from the Materials Project"}, "values": {"band_gap_eV": 4.13, "gap_type": "indirect", "valence_top_at": "zone-boundary point k = (0, 0, 0.5)", "conduction_bottom_at": "zone-boundary point k = (0.5, 0.5, 0.5)", "least_direct_gap_eV": 4.17, "least_direct_gap_at": "zone-boundary point k = (0, 0, 0.5)", "band_gap_with_spin_orbit_eV": 4.05}, "ground_state": {"method": "r²SCAN", "program": "dft", "energy_above_hull_meV_per_atom": 39, "band_gap_eV": 2.45, "magnetic_order": "none"}, "notes_on_the_results": {"notes": ["The gap with spin–orbit coupling is HSE06's, less the 0.08 eV that the coupling takes from the gap in r²SCAN on this structure."]}, "run_times": {"this_property": ["HSE06 single point with band energies (14 atoms, 48 k-points, bands at 1 k-point): 39 s on 16 vCPUs (AMD EPYC).", "r²SCAN+SOC single point with band energies (14 atoms, 48 k-points, with a search for the band edges over many further k-points): 14 s on 16 vCPUs (Intel Xeon).", "Together these used 14 vCPU-minutes.", "Of these, the runs added for a study of the band edges with spin–orbit coupling (methods run: r²SCAN+SOC) used 3.7 vCPU-minutes.", "A calculation may also rest on runs that weren't added for it."]}}